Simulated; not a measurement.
{"material": "amorphous Hf₇₂La₁₇Ti₁₁ oxide", "family": "amorphous high-κ oxides", "design": {"base": "Hf", "second": "Ti", "second_percent": 11, "third": "La", "third_percent": 17, "fourth": null, "fourth_percent": 0, "nitrogen": 0}, "nominal_atomic_percent": {"Hf": 24.7, "La": 5.83, "O": 65.69, "Ti": 3.77}, "method": "One cell of this glass, which learned potentials quenched from the melt and DFT then relaxed. One cell's values scatter about the glass's. Springs kept the hot anions from pairing. So fast a quench leaves more disorder than a real glass has, and the composition may really crystallise or unmix. VASP then calculated the cells in r²SCAN+rVV10 at one k-point, without spin. A cell counts as relaxed if no force is over 0.15 eV/Å. A learned potential proposes how the ions follow a strain or a field, and directions in which it slides are pinned. That can leave one cell's modulus a fifth too high. The moduli are Voigt's averages, an upper bound. Neighbours are counted within 1.32 times the cation's usual distance to its three nearest anions, and their means are over the cations. The mean bond length averages each kind of bond's median. The formation energy is from the elements' crystals and molecules, whose runs had their own cutoff and k-meshes, with no correction. The electrons' responses are plain r²SCAN's. The spectrum is of independent electrons on a finer mesh, with the empty bands raised by HSE06's shift. Tauc's line is fitted where α is 30,000 to 200,000 per cm, and no gap is given where it ends well below the cells' lowest transitions. The index is at 633 nm, from ε∞ in a finite field, with that spectrum's dispersion.", "check_against_measurements": {"summary": "Against measurements on dense films and bulk glasses of oxides and oxynitrides, this method's mean error, and its root-mean-square error in a change, were: density 1% low and 5% (45 cases); Young's modulus 18% low and 21% (29 cases); index 1% high and 3% (34 cases); dielectric constant κ 3% low and 37% (76 cases); Tauc gap 13% low and 23% (31 cases, and 1 with no value). Over amorphous materials of all sorts, they were 1% high and 2% for 50 bond lengths, and 1% high and 13% for 53 coordination numbers. No formation energy or thermal conductivity was compared.", "properties": {"density": {"bar": "met", "least_change_taken_as_resolved": "12%"}, "Young's modulus": {"bar": "missed, with an error in a change of 21% (23% among films), against a bar of 11% and 64% for predicting no change", "least_change_taken_as_resolved": "26%"}, "refractive index": {"bar": "missed, with an error in a change of 4.1% among films, against a bar of 3.5% and 19% for predicting no change", "least_change_taken_as_resolved": "7%"}, "dielectric constant κ": {"bar": "missed, with an error in a change of 37% (45% among films), against a bar of 15% and 90% for predicting no change", "least_change_taken_as_resolved": "57%"}, "Tauc gap": {"bar": "missed, with an error in a change of 23%, against a bar of 9% and 39% for predicting no change", "least_change_taken_as_resolved": "26%"}, "mean bond length": {"bar": "missed, with an error in a change of 2.7% among films, against a bar of 2% and 22% for predicting no change", "least_change_taken_as_resolved": "4%"}, "mean coordination number": {"bar": "missed, with an error in a change of 13% (15% among films), against a bar of 10% and 69% for predicting no change", "least_change_taken_as_resolved": "17%"}}}, "atoms_in_the_cell": {"Hf": 25, "La": 6, "O": 67, "Ti": 4}, "density_g_per_cm3": 8.381, "youngs_modulus_gpa": 132.229, "mean_coordination": 6.486, "mean_bond_length_angstrom": 2.175, "formation_energy_ev_per_atom": -3.717, "static_dielectric_constant": 21.146, "refractive_index": 2.119, "tauc_gap_ev": 4.4, "bulk_modulus_gpa": 119.898, "shear_modulus_gpa": 50.232, "electronic_dielectric_constant": 4.349, "hse06_gap_between_levels_at_gamma_ev": 4.387, "failures": [], "structure_from_the_learned_potential": {"cubic_cell_side_angstrom": 10.952, "positions_angstrom": {"Hf": [[6.523, 4.015, 6.907], [8.346, 5.213, 3.422], [7.896, 9.533, 5.468], [7.861, 0.961, 7.51], [2.181, 8.288, 5.489], [3.431, 4.532, 2.397], [0.39, 9.031, 0.553], [5.041, 3.285, 10.302], [0.264, 1.765, 1.584], [3.197, 6.757, 0.209], [4.717, 10.367, 5.229], [5.583, 0.121, 10.508], [0.679, 6.295, 8.493], [1.799, 3.46, 10.007], [3.95, 9.295, 8.357], [10.546, 9.188, 8.026], [8.726, 6.565, 6.504], [3.845, 2.404, 4.477], [10.477, 8.188, 4.0], [6.416, 5.856, 0.82], [8.834, 0.049, 10.425], [8.829, 1.855, 4.459], [10.894, 5.527, 1.468], [6.392, 1.982, 2.351], [8.756, 7.186, 10.301]], "La": [[1.252, 4.699, 5.072], [3.155, 10.344, 2.211], [8.629, 3.702, 10.227], [0.906, 0.894, 5.619], [5.403, 6.812, 4.856], [7.074, 9.184, 2.11]], "O": [[10.321, 5.938, 10.449], [2.869, 10.308, 9.738], [5.145, 0.902, 3.689], [7.186, 7.822, 6.302], [1.589, 1.582, 10.906], [2.374, 5.773, 7.301], [6.613, 3.71, 0.713], [2.316, 8.44, 0.864], [7.56, 5.676, 9.983], [9.32, 7.368, 8.373], [0.235, 4.131, 8.751], [6.984, 7.696, 0.355], [7.266, 0.994, 9.483], [0.885, 9.563, 4.719], [3.638, 7.484, 9.189], [10.584, 1.59, 3.482], [3.518, 5.166, 4.327], [6.769, 6.397, 2.891], [1.911, 1.99, 8.447], [0.777, 10.677, 1.675], [10.465, 2.979, 5.778], [7.66, 0.72, 3.401], [5.178, 5.603, 7.122], [6.166, 9.175, 4.338], [6.481, 3.436, 8.795], [2.045, 5.603, 9.917], [3.311, 3.697, 0.453], [4.594, 1.531, 9.209], [9.169, 9.115, 0.258], [9.555, 1.615, 0.533], [6.499, 10.801, 6.376], [4.967, 9.809, 1.021], [7.29, 5.264, 5.355], [8.845, 9.263, 3.682], [4.07, 8.595, 6.438], [9.36, 2.218, 8.34], [10.652, 5.571, 6.769], [1.192, 6.964, 4.492], [4.985, 2.691, 6.303], [9.701, 8.568, 6.141], [9.118, 0.326, 5.879], [2.491, 2.686, 6.023], [9.308, 6.627, 4.541], [8.432, 4.742, 7.603], [8.668, 5.558, 1.402], [2.978, 0.52, 4.544], [0.877, 10.677, 7.641], [5.648, 9.672, 9.069], [7.857, 3.258, 3.277], [4.509, 6.207, 1.663], [3.765, 0.197, 7.059], [4.877, 5.491, 10.234], [3.61, 3.788, 8.729], [1.161, 8.018, 7.249], [5.052, 3.383, 3.057], [7.261, 0.162, 0.817], [0.35, 3.675, 0.666], [10.734, 7.668, 2.001], [2.306, 2.969, 3.176], [7.715, 2.513, 6.147], [3.585, 8.942, 4.049], [10.417, 4.716, 3.209], [1.945, 5.786, 1.659], [8.834, 10.281, 8.394], [10.888, 10.576, 10.031], [0.435, 8.12, 9.65], [5.06, 1.679, 0.793]], "Ti": [[3.856, 5.681, 8.365], [3.698, 2.018, 7.588], [1.497, 0.426, 9.359], [9.969, 3.697, 7.37]]}}, "structure_relaxed_by_dft": {"cubic_cell_side_angstrom": 10.913, "positions_angstrom": {"Hf": [[6.48, 4.011, 6.85], [8.31, 5.171, 3.41], [7.875, 9.558, 5.431], [7.793, 0.985, 7.549], [2.182, 8.266, 5.515], [3.386, 4.41, 2.269], [0.408, 9.045, 0.584], [5.07, 3.26, 10.211], [0.409, 1.864, 1.697], [3.198, 6.744, 0.217], [4.694, 10.371, 5.216], [5.571, 0.124, 10.481], [0.64, 6.297, 8.483], [1.776, 3.459, 9.924], [3.943, 9.279, 8.333], [10.477, 9.184, 8.028], [8.694, 6.558, 6.468], [3.812, 2.46, 4.419], [10.465, 8.152, 4.006], [6.399, 5.806, 0.804], [8.835, 0.116, 10.479], [8.792, 1.838, 4.474], [10.85, 5.537, 1.46], [6.403, 1.905, 2.32], [8.71, 7.192, 10.265]], "La": [[1.176, 4.66, 5.066], [3.167, 10.392, 2.221], [8.709, 3.695, 10.267], [0.887, 0.889, 5.609], [5.423, 6.859, 4.851], [7.073, 9.143, 2.103]], "O": [[10.284, 5.934, 10.409], [2.878, 10.288, 9.735], [5.101, 0.9, 3.626], [7.151, 7.811, 6.245], [1.573, 1.604, 10.848], [2.356, 5.78, 7.249], [6.624, 3.669, 0.679], [2.311, 8.415, 0.869], [7.563, 5.644, 9.95], [9.292, 7.342, 8.335], [0.202, 4.136, 8.715], [6.927, 7.66, 0.336], [7.248, 1.017, 9.536], [0.885, 9.528, 4.731], [3.639, 7.471, 9.168], [10.539, 1.524, 3.526], [3.407, 4.709, 4.295], [6.754, 6.389, 2.876], [1.884, 2.0, 8.387], [0.825, 10.694, 1.684], [10.373, 2.979, 5.759], [7.606, 0.643, 3.506], [5.145, 5.6, 7.056], [6.143, 9.158, 4.317], [6.492, 3.353, 8.697], [2.054, 5.605, 9.853], [3.315, 3.664, 0.366], [4.581, 1.514, 9.13], [9.123, 9.119, 0.32], [9.59, 1.645, 0.62], [6.462, 10.796, 6.368], [4.967, 9.77, 1.029], [7.266, 5.248, 5.305], [8.834, 9.203, 3.668], [4.085, 8.545, 6.434], [9.328, 2.219, 8.354], [10.595, 5.565, 6.752], [1.25, 6.931, 4.481], [4.949, 2.67, 6.225], [9.651, 8.544, 6.118], [9.09, 0.338, 5.931], [2.44, 2.674, 5.976], [9.336, 6.55, 4.514], [8.361, 4.763, 7.562], [8.647, 5.551, 1.399], [2.973, 0.541, 4.546], [0.877, 10.637, 7.632], [5.653, 9.647, 9.023], [7.824, 3.208, 3.257], [4.483, 6.099, 1.67], [3.721, 0.181, 7.037], [4.885, 5.464, 10.176], [3.608, 3.779, 8.646], [1.138, 8.001, 7.257], [5.029, 3.331, 2.935], [7.221, 0.242, 0.914], [0.349, 3.705, 0.616], [10.718, 7.646, 2.007], [2.206, 2.717, 2.875], [7.691, 2.519, 6.145], [3.577, 8.926, 4.064], [10.382, 4.624, 3.162], [1.942, 5.75, 1.63], [8.783, 10.278, 8.426], [10.851, 10.55, 10.007], [0.381, 8.11, 9.649], [5.01, 1.675, 0.755]], "Ti": [[3.827, 5.683, 8.315], [3.66, 2.026, 7.532], [1.5, 0.44, 9.337], [9.873, 3.697, 7.348]]}}, "run_times": ["melt and quench on the learned potential PET-MAD-S 1.6 (with VASP's single points, to correct its pressure), 6 runs (99 to 102 atoms): 8,502 to 9,696 s each on 4 vCPUs (AMD EPYC, Intel Xeon).", "r²SCAN+rVV10 relaxation in VASP, 6 runs (99 to 102 atoms): 518 to 4,001 s each on 16 vCPUs (AMD EPYC, Intel Xeon).", "r²SCAN response to a field in VASP, 4 runs (99 to 102 atoms): 2,519 to 3,732 s each on 16 vCPUs (AMD EPYC).", "r²SCAN+rVV10 force constants in VASP, 4 runs (99 to 102 atoms): 1,084 to 4,147 s each on 16 vCPUs (AMD EPYC).", "r²SCAN+rVV10 elastic constants in VASP, 6 runs (99 to 102 atoms): 1,278 to 4,815 s each on 16 vCPUs (AMD EPYC, Intel Xeon).", "HSE06 levels in VASP, 4 runs (99 to 102 atoms): 398 to 451 s each on 16 vCPUs (AMD EPYC, Intel Xeon).", "r²SCAN optical spectrum in VASP, 4 runs (99 to 102 atoms): 704 to 1,319 s each on 16 vCPUs (AMD EPYC, Intel Xeon)."]}